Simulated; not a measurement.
{"material": "amorphous SiO₂/largely crystalline HfO₂ with an oxide layer of 75% Mo and 25% Ge", "family": "dipole layers between amorphous silica and largely crystalline hafnia", "design": {"dopant": "Ge", "codopant": "Mo", "share": 75}, "added_cations_1e14_per_cm2": {"Ge": 1.81, "Mo": 5.44}, "method": "Learned potentials made this structure. NEP89 quenched the two films, and PET-MAD relaxed them, and then, with every mass set to 25 u, melted the middle of the stack at 5000 K, held it at 3200 K for 4.5 ps, cooled it to 1400 K in 9 ps and then to 100 K, and relaxed it. r²SCAN at 500 eV (PAW, Γ point, dipole correction) then relaxed it for up to 12 steps, towards 0.12 eV/Å. Atoms tagged 0 stayed where the potentials put them, and those tagged 2 moved as one body. The undoped stacks' and crystalline oxides' values were calculated beforehand in the DFT code, with the same PAW files. A threshold shift is the vacuum step of a blank, which is the same stack with a layer of HfO₂, less this stack's.", "check_against_measurements": "This method missed its check: for six elements, differences between mean shifts were 0.32 V off, where 0.25 was allowed and predicting no change gives 0.44. That supports a large change's direction, and not its size. The other quantities are unchecked. No measured shift was compared for Ge. No measured shift was compared for Mo.", "limits": "There is no silicon channel, gate metal or fixed charge, and the layer was put at the interface by hand. The potentials have no explicit long-range electrostatics. PET-MAD's energies favour large dipoles more than r²SCAN's do, so it probably exaggerates differences between layers. The slab's free faces can set its gap. The melt's height is fixed by an assumed volume for each oxide, which the added thickness mostly repeats.", "note": "This is one small glass. Its step scatters from glass to glass by 0.6 to 1.2 V, depending on the layer, so only the mean of many is a prediction. A state's shares are as the DFT code divides it among the atoms, and another division would give other shares.", "zero_of_the_shifts": "The blank only adds HfO₂ to HfO₂, which should shift nothing, yet its vacuum step lies 0.26 ± 0.05 V from that of the stack with no layer, for an unknown cause. So the zero of these shifts is unsure by about that much, and those from the blank were mostly more negative than the measured ones. This layer's mean shift is negative from the blank and positive from the stack with no layer, so the calculation doesn't show which way it moves a threshold.", "threshold_shift_of_all_cells_V": {"mean": -0.179, "standard_error": 0.084, "cells": 123, "mean_from_the_stack_with_no_layer": 0.086}, "r2SCAN": {"vacuum_step_hafnia_less_silica_eV": -2.767, "slab_gap_eV": 0.885, "highest_filled_state_shares": {"O": 0.95, "Si": 0.03, "Hf": 0.01, "Mo": 0.01, "Ge": 0.01}, "lowest_empty_state_shares": {"O": 0.34, "Si": 0.0, "Hf": 0.04, "Mo": 0.61, "Ge": 0.0}, "threshold_shift_V": 2.22, "largest_force_left_eV_per_angstrom": 0.105, "dopants": {"Ge": {"effective_coordination_number": 4.38, "oxygen_bond_angstrom": 1.779, "share_of_its_oxygens_on_Si": 0.5, "share_of_its_oxygens_on_Hf": 0.12}, "Mo": {"effective_coordination_number": 4.21, "oxygen_bond_angstrom": 1.794, "share_of_its_oxygens_on_Si": 0.12, "share_of_its_oxygens_on_Hf": 0.62}}, "Si_O_Si_bridges": 44, "oxygens_on_one_Si": 8, "O_O_bonds": 0}, "structure_from_the_learned_potentials": {"cell_angstrom": [10.5, 10.5, 31.0], "elements": "O O Si Si O O O O O Si O O O Si Si Si O O Si O Si O O Si O Si O Si O O O O O O O Si Si O Si O Si Si Si O O O Si Si O Si O O O O Si O O Si O O O O O O Si O O O O O Si O Hf O O O O Hf Hf Hf O O O O O Hf O Hf O Hf O O O O Hf Hf O O Hf O O O Hf Hf Hf O O O O Hf O O Hf O O Hf Hf O O O O O O O O Hf O Hf O O O O Hf O O O Hf Hf O Hf O O Hf O O O O Mo O O O O O Mo O Ge O O O O O O O O Mo O Mo Ge O Mo O O O Mo", "tags": "010111000101001111101011001110110110000000100001010000011011101101010011221212221111212121112222121211121222112221121122122111121112122122211212111111111111111111111111111111", "positions_angstrom": [[4.548, 9.423, 6.528], [9.827, 3.532, 9.558], [1.286, 8.733, 9.137], [0.463, 2.469, 10.037], [4.79, 2.92, 15.79], [3.523, 1.112, 10.821], [8.358, 1.677, 8.698], [8.595, 7.397, 7.992], [8.01, 4.345, 7.804], [4.34, 5.401, 10.323], [7.079, 8.586, 6.039], [10.445, 1.536, 11.253], [4.397, 6.359, 8.915], [4.321, 5.8, 7.419], [5.237, 8.886, 12.666], [3.61, 0.67, 13.875], [8.844, 8.727, 10.259], [8.684, 4.476, 12.003], [9.247, 5.907, 11.622], [0.946, 1.65, 8.681], [9.344, 7.432, 9.386], [2.76, 8.645, 8.45], [5.944, 1.45, 9.942], [3.932, 3.53, 14.543], [8.089, 6.135, 5.812], [7.242, 4.876, 6.459], [6.718, 8.966, 11.994], [4.453, 2.143, 9.972], [4.904, 10.154, 13.694], [6.336, 0.711, 5.557], [4.106, 9.066, 11.486], [2.87, 5.692, 10.942], [6.229, 2.314, 7.596], [5.157, 7.44, 13.433], [1.729, 4.221, 12.959], [0.662, 1.818, 7.07], [0.393, 9.435, 6.463], [3.767, 2.085, 8.53], [6.037, 2.273, 5.998], [2.039, 2.406, 6.494], [8.977, 3.139, 8.267], [6.831, 1.205, 8.596], [2.914, 10.182, 11.352], [0.237, 0.528, 6.164], [6.647, 10.227, 7.975], [4.456, 2.57, 5.857], [3.451, 2.866, 7.113], [8.323, 8.732, 11.823], [1.895, 8.942, 6.021], [1.619, 4.825, 11.451], [9.952, 2.892, 6.985], [6.951, 3.549, 5.487], [3.434, 4.455, 7.395], [9.718, 8.455, 5.869], [8.378, 7.651, 6.404], [4.557, 3.756, 10.264], [1.618, 3.489, 10.525], [3.227, 8.516, 6.876], [2.48, 3.877, 15.291], [0.368, 5.821, 11.582], [2.466, 0.063, 12.883], [3.613, 6.975, 6.548], [4.389, 4.841, 13.715], [5.421, 5.886, 11.414], [6.135, 9.835, 6.478], [8.772, 6.124, 10.098], [0.512, 7.299, 9.314], [8.8, 7.279, 12.422], [0.296, 9.447, 8.076], [5.799, 5.492, 6.853], [5.491, 5.868, 13.061], [1.656, 9.57, 10.5], [1.495, 0.095, 23.984], [5.33, 8.849, 23.504], [9.276, 6.965, 21.025], [0.126, 0.098, 25.456], [2.853, 2.979, 17.868], [9.332, 1.844, 25.084], [1.494, 7.095, 23.982], [9.332, 8.843, 25.086], [0.637, 7.009, 18.481], [1.183, 7.161, 21.791], [3.983, 3.645, 21.566], [5.881, 7.183, 18.629], [5.375, 7.098, 25.462], [7.563, 7.369, 19.894], [8.187, 0.094, 25.512], [5.299, 5.282, 21.341], [2.607, 1.845, 23.7], [0.064, 5.26, 21.322], [3.885, 2.244, 13.516], [8.849, 9.191, 19.837], [0.127, 7.097, 25.457], [8.187, 3.595, 25.511], [4.079, 8.843, 25.087], [6.743, 7.095, 23.989], [9.069, 0.084, 21.877], [0.08, 5.35, 23.499], [6.677, 2.479, 16.56], [7.855, 1.845, 23.7], [1.148, 0.12, 21.852], [9.257, 3.616, 21.496], [7.779, 3.46, 20.008], [1.494, 3.595, 23.983], [4.98, 8.779, 21.359], [8.186, 7.094, 25.513], [5.375, 0.096, 25.461], [7.856, 5.346, 23.699], [7.535, 3.414, 15.152], [5.1, 1.824, 21.427], [7.857, 8.844, 23.7], [5.375, 3.596, 25.463], [4.079, 5.344, 25.089], [3.977, 6.872, 21.171], [1.259, 3.543, 21.841], [4.08, 1.843, 25.089], [2.512, 0.129, 20.209], [6.46, 7.228, 21.765], [0.08, 8.849, 23.5], [5.329, 5.349, 23.505], [3.827, 1.729, 19.901], [0.126, 3.596, 25.455], [2.934, 3.596, 25.511], [2.596, 0.258, 18.068], [10.2, 9.672, 16.234], [10.428, 1.894, 21.409], [6.5, 3.476, 21.765], [6.744, 0.094, 23.989], [6.606, 1.592, 19.99], [7.023, 5.363, 20.16], [6.485, 9.222, 19.988], [2.935, 0.094, 25.511], [2.32, 7.327, 19.897], [0.08, 1.85, 23.498], [2.608, 8.845, 23.696], [7.31, 3.476, 18.097], [9.331, 5.344, 25.085], [6.743, 3.595, 23.989], [5.328, 1.85, 23.505], [2.652, 3.448, 20.009], [1.285, 1.885, 19.943], [2.934, 7.094, 25.51], [10.315, 8.788, 21.384], [2.607, 5.345, 23.698], [6.525, 0.139, 21.928], [1.717, 5.287, 20.053], [8.981, 1.541, 19.883], [3.466, 1.461, 17.14], [3.155, 6.813, 18.02], [9.681, 4.685, 19.338], [7.951, 0.922, 16.346], [0.043, 5.069, 16.535], [3.632, 8.926, 19.844], [7.821, 0.148, 20.51], [6.907, 5.332, 13.565], [9.379, 1.186, 12.616], [1.122, 6.405, 14.459], [9.799, 4.234, 14.213], [5.153, 1.147, 17.515], [8.435, 6.797, 18.008], [4.482, 4.706, 19.352], [5.167, 5.472, 16.483], [3.966, 0.055, 21.735], [0.16, 1.79, 16.933], [4.726, 5.991, 18.024], [7.978, 2.194, 12.835], [9.953, 5.867, 17.974], [8.026, 3.895, 13.54], [3.095, 0.745, 15.437], [0.962, 4.748, 14.578], [1.131, 9.009, 19.934], [10.223, 1.273, 14.168], [9.031, 9.979, 12.555], [9.743, 0.772, 15.919]]}, "structure_after_r2SCAN": {"cell_angstrom": [10.5, 10.5, 31.0], "elements": "O O Si Si O O O O O Si O O O Si Si Si O O Si O Si O O Si O Si O Si O O O O O O O Si Si O Si O Si Si Si O O O Si Si O Si O O O O Si O O Si O O O O O O Si O O O O O Si O Hf O O O O Hf Hf Hf O O O O O Hf O Hf O Hf O O O O Hf Hf O O Hf O O O Hf Hf Hf O O O O Hf O O Hf O O Hf Hf O O O O O O O O Hf O Hf O O O O Hf O O O Hf Hf O Hf O O Hf O O O O Mo O O O O O Mo O Ge O O O O O O O O Mo O Mo Ge O Mo O O O Mo", "tags": "010111000101001111101011001110110110000000100001010000011011101101010011221212221111212121112222121211121222112221121122122111121112122122211212111111111111111111111111111111", "positions_angstrom": [[4.548, 9.423, 6.528], [9.834, 3.528, 9.559], [1.286, 8.733, 9.137], [0.487, 2.484, 10.026], [5.13, 2.678, 15.769], [3.545, 1.05, 10.821], [8.358, 1.677, 8.698], [8.595, 7.397, 7.992], [8.01, 4.345, 7.804], [4.422, 5.367, 10.31], [7.079, 8.586, 6.039], [10.51, 1.528, 11.243], [4.397, 6.359, 8.915], [4.321, 5.8, 7.419], [5.321, 8.729, 12.639], [3.786, 0.476, 13.91], [8.89, 8.722, 10.273], [8.9, 4.472, 12.064], [9.402, 5.92, 11.65], [0.946, 1.65, 8.681], [9.354, 7.425, 9.384], [2.76, 8.645, 8.45], [5.953, 1.434, 9.946], [4.204, 3.298, 14.574], [8.089, 6.135, 5.812], [7.242, 4.876, 6.459], [6.802, 8.827, 11.991], [4.455, 2.108, 9.968], [5.047, 9.951, 13.718], [6.336, 0.711, 5.557], [4.189, 8.983, 11.472], [2.987, 5.694, 10.976], [6.229, 2.314, 7.596], [5.225, 7.278, 13.402], [1.962, 4.198, 12.952], [0.662, 1.818, 7.07], [0.393, 9.435, 6.463], [3.767, 2.085, 8.53], [6.037, 2.273, 5.998], [2.039, 2.406, 6.494], [8.977, 3.139, 8.267], [6.831, 1.205, 8.596], [2.987, 10.104, 11.36], [0.237, 0.528, 6.164], [6.647, 10.227, 7.975], [4.456, 2.57, 5.857], [3.451, 2.866, 7.113], [8.414, 8.712, 11.843], [1.895, 8.942, 6.021], [1.738, 4.818, 11.457], [9.952, 2.892, 6.985], [6.951, 3.549, 5.487], [3.434, 4.455, 7.395], [9.718, 8.455, 5.869], [8.378, 7.651, 6.404], [4.567, 3.719, 10.258], [1.647, 3.504, 10.514], [3.227, 8.516, 6.876], [2.76, 3.617, 15.315], [0.521, 5.843, 11.625], [2.603, -0.067, 12.931], [3.613, 6.975, 6.548], [4.63, 4.636, 13.762], [5.558, 5.752, 11.401], [6.135, 9.835, 6.478], [8.85, 6.114, 10.146], [0.512, 7.299, 9.314], [8.961, 7.289, 12.453], [0.296, 9.447, 8.076], [5.799, 5.492, 6.853], [5.642, 5.723, 13.046], [1.697, 9.522, 10.529], [2.292, -0.498, 24.21], [6.126, 8.256, 23.731], [10.08, 6.371, 21.281], [0.923, -0.494, 25.683], [3.454, 2.562, 18.106], [10.129, 1.252, 25.31], [2.291, 6.502, 24.209], [10.129, 8.25, 25.313], [1.421, 6.353, 18.665], [1.989, 6.598, 22.013], [4.774, 3.058, 21.824], [6.605, 6.579, 19.012], [6.172, 6.505, 25.689], [8.362, 6.788, 20.161], [8.983, -0.498, 25.738], [6.099, 4.69, 21.588], [3.404, 1.252, 23.926], [0.828, 4.668, 21.548], [4.086, 2.033, 13.542], [9.636, 8.603, 20.111], [0.924, 6.505, 25.683], [8.983, 3.002, 25.737], [4.876, 8.25, 25.314], [7.54, 6.502, 24.215], [9.874, -0.48, 22.111], [0.876, 4.758, 23.726], [7.071, 2.465, 16.596], [8.652, 1.252, 23.927], [1.964, -0.485, 22.06], [10.056, 3.043, 21.711], [8.547, 2.868, 20.158], [2.291, 3.002, 24.209], [5.741, 8.16, 21.559], [8.983, 6.501, 25.74], [6.172, -0.496, 25.688], [8.652, 4.753, 23.926], [7.971, 3.492, 15.3], [5.885, 1.249, 21.633], [8.654, 8.251, 23.927], [6.172, 3.004, 25.689], [4.876, 4.751, 25.315], [4.75, 6.268, 21.384], [2.054, 2.949, 22.079], [4.876, 1.251, 25.316], [3.311, -0.451, 20.357], [7.227, 6.633, 22.025], [0.877, 8.256, 23.726], [6.126, 4.757, 23.732], [4.601, 1.178, 20.117], [0.923, 3.003, 25.681], [3.731, 3.003, 25.737], [3.31, -0.186, 18.218], [10.417, 9.486, 16.023], [11.208, 1.316, 21.634], [7.294, 2.868, 21.976], [7.541, -0.499, 24.216], [7.378, 0.962, 20.181], [7.845, 4.78, 20.461], [7.275, 8.644, 20.261], [3.731, -0.498, 25.738], [3.084, 6.729, 20.08], [0.876, 1.257, 23.724], [3.405, 8.252, 23.923], [7.887, 3.007, 18.337], [10.128, 4.752, 25.311], [7.54, 3.002, 24.215], [6.125, 1.257, 23.731], [3.412, 2.868, 20.261], [2.06, 1.299, 20.178], [3.73, 6.502, 25.736], [11.138, 8.217, 21.604], [3.404, 4.752, 23.925], [7.352, -0.407, 22.165], [2.488, 4.705, 20.311], [9.758, 0.965, 20.124], [3.979, 1.095, 17.205], [3.959, 6.169, 18.224], [10.443, 4.062, 19.515], [8.295, 0.896, 16.272], [0.532, 4.564, 16.657], [4.405, 8.321, 20.028], [8.608, -0.428, 20.752], [7.075, 5.27, 13.6], [9.513, 1.177, 12.64], [1.575, 6.273, 14.749], [10.08, 4.392, 14.251], [5.691, 0.882, 17.437], [9.165, 6.269, 18.294], [5.281, 4.091, 19.623], [6.134, 4.774, 16.848], [4.775, -0.545, 21.902], [0.574, 1.483, 16.95], [5.53, 5.366, 18.322], [8.162, 2.218, 12.985], [10.648, 5.288, 18.18], [8.293, 3.928, 13.624], [3.382, 0.515, 15.521], [1.3, 4.63, 14.623], [1.908, 8.417, 20.115], [10.485, 1.258, 14.123], [9.05, 10.0, 12.581], [10.071, 0.634, 15.855]]}, "run_times": ["melt and quench of 2 cells with the learned potential PET-MAD, 64 runs (174 atoms): 3,781 to 7,024 s each on 4 vCPUs (AMD EPYC, Intel Xeon).", "r²SCAN relaxation, 128 runs (174 atoms): 132 to 1,080 s each on 16 vCPUs (AMD EPYC, Intel Xeon).", "HSE06 single point, 3 runs (174 atoms): 662 to 1,084 s each on 16 vCPUs (AMD EPYC, Intel Xeon)."]}